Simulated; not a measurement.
{"material": "amorphous SiO₂/largely crystalline HfO₂ with an oxide layer of 75% Al and 25% Te", "family": "dipole layers between amorphous silica and largely crystalline hafnia", "design": {"dopant": "Al", "codopant": "Te", "share": 25}, "added_cations_1e14_per_cm2": {"Al": 5.44, "Te": 1.81}, "method": "Learned potentials made this structure. NEP89 quenched the two films, and PET-MAD relaxed them, and then, with every mass set to 25 u, melted the middle of the stack at 5000 K, held it at 3200 K for 4.5 ps, cooled it to 1400 K in 9 ps and then to 100 K, and relaxed it. r²SCAN at 500 eV (PAW, Γ point, dipole correction) then relaxed it for up to 12 steps, towards 0.12 eV/Å. Atoms tagged 0 stayed where the potentials put them, and those tagged 2 moved as one body. The undoped stacks' and crystalline oxides' values were calculated beforehand in the DFT code, with the same PAW files. A threshold shift is the vacuum step of a blank, which is the same stack with a layer of HfO₂, less this stack's.", "check_against_measurements": "This method missed its check: for six elements, differences between mean shifts were 0.32 V off, where 0.25 was allowed and predicting no change gives 0.44. That supports a large change's direction, and not its size. The other quantities are unchecked. Measured with Al alone, in other stacks: +40 mV for each 10¹⁴/cm² (Suarez-Segovia et al., IEEE Electron Device Letters), and +0.12 V for 0.56 nm of its oxide (Zheng et al., IEEE Transactions on Electron Devices, 2022). No measured shift was compared for Te.", "limits": "There is no silicon channel, gate metal or fixed charge, and the layer was put at the interface by hand. The potentials have no explicit long-range electrostatics. PET-MAD's energies favour large dipoles more than r²SCAN's do, so it probably exaggerates differences between layers. The slab's free faces can set its gap. The melt's height is fixed by an assumed volume for each oxide, which the added thickness mostly repeats.", "note": "This is one small glass. Its step scatters from glass to glass by 0.6 to 1.2 V, depending on the layer, so only the mean of many is a prediction. A state's shares are as the DFT code divides it among the atoms, and another division would give other shares.", "zero_of_the_shifts": "The blank only adds HfO₂ to HfO₂, which should shift nothing, yet its vacuum step lies 0.26 ± 0.05 V from that of the stack with no layer, for an unknown cause. So the zero of these shifts is unsure by about that much, and those from the blank were mostly more negative than the measured ones. This layer's mean shift is negative from the blank and positive from the stack with no layer, so the calculation doesn't show which way it moves a threshold.", "threshold_shift_of_all_cells_V": {"mean": -0.056, "standard_error": 0.079, "cells": 127, "mean_from_the_stack_with_no_layer": 0.21}, "r2SCAN": {"vacuum_step_hafnia_less_silica_eV": -1.48, "slab_gap_eV": 3.48, "highest_filled_state_shares": {"Si": 0.0, "O": 0.95, "Hf": 0.04, "Te": 0.0, "Al": 0.0}, "lowest_empty_state_shares": {"Si": 0.0, "O": 0.42, "Hf": 0.06, "Te": 0.49, "Al": 0.02}, "threshold_shift_V": -0.125, "largest_force_left_eV_per_angstrom": 0.095, "dopants": {"Al": {"effective_coordination_number": 4.03, "oxygen_bond_angstrom": 1.775, "share_of_its_oxygens_on_Si": 0.38, "share_of_its_oxygens_on_Hf": 0.38}, "Te": {"effective_coordination_number": 2.99, "oxygen_bond_angstrom": 1.888, "share_of_its_oxygens_on_Si": 0.17, "share_of_its_oxygens_on_Hf": 0.5}}, "Si_O_Si_bridges": 44, "oxygens_on_one_Si": 8, "O_O_bonds": 0}, "structure_from_the_learned_potentials": {"cell_angstrom": [10.5, 10.5, 29.0], "elements": "Si Si O O Si O O Si O Si Si Si O O O O Si Si O O O O Si O O O O O Si O Si O O O O O Si O Si O Si O O O O O O O O O Si O Si Si Si Si O Si O O O O O Si Si O O O O O O Si O Hf O Hf O O O O O O O O O Hf O Hf Hf O O O O O O Hf Hf O Hf Hf O O O O O O Hf Hf O Hf Hf Hf O O Hf O Hf O O Hf O Hf O O Hf Hf O Hf O O O O O O Hf O O O O Hf O Hf O O O O O O O O O Te Al Al O Al O Te Al Al O O Al O O", "tags": "011000010001101000101101010110100101011010111000000101110001111011010101222121111121211212211212111121122221112122212222222212112221112211221111111111111111111111111", "positions_angstrom": [[4.136, 7.156, 6.373], [7.343, 10.28, 11.952], [4.485, 7.34, 15.483], [8.192, 3.64, 8.691], [0.783, 10.255, 6.025], [3.46, 0.611, 9.057], [5.888, 6.121, 8.592], [2.864, 4.871, 12.487], [10.328, 5.417, 7.97], [1.398, 2.364, 6.519], [1.23, 7.497, 5.944], [5.927, 7.812, 11.587], [8.607, 9.502, 11.24], [1.045, 3.868, 6.095], [2.701, 2.7, 10.19], [9.166, 0.664, 8.89], [3.33, 0.616, 7.45], [4.938, 7.411, 8.988], [3.676, 5.658, 13.625], [4.761, 0.127, 6.91], [5.99, 2.967, 13.159], [5.606, 7.308, 13.069], [5.347, 4.935, 7.57], [3.11, 0.457, 11.741], [4.253, 4.158, 8.479], [6.002, 9.42, 11.637], [7.31, 9.97, 7.126], [1.211, 6.51, 10.02], [8.839, 7.938, 10.855], [4.71, 5.647, 6.254], [8.858, 3.79, 10.181], [0.608, 2.029, 7.9], [0.932, 1.259, 5.39], [1.067, 0.628, 10.115], [3.703, 7.352, 7.932], [3.611, 4.902, 11.052], [5.804, 9.42, 7.194], [5.288, 2.922, 10.573], [5.001, 6.38, 14.236], [8.168, 1.87, 6.745], [10.473, 1.491, 9.304], [9.794, 10.191, 6.621], [2.213, 0.069, 19.485], [7.115, 1.251, 11.351], [1.334, 5.425, 12.399], [0.265, 6.257, 5.501], [1.03, 7.616, 7.574], [5.348, 8.243, 6.126], [2.071, 10.156, 7.043], [5.714, 8.797, 8.698], [7.937, 3.423, 7.118], [9.982, 2.636, 10.313], [8.584, 0.428, 7.368], [2.613, 1.076, 10.344], [3.982, 3.687, 10.024], [0.32, 6.041, 11.313], [6.418, 3.913, 6.941], [10.377, 4.962, 6.408], [2.784, 7.264, 5.516], [4.714, 7.388, 10.583], [9.939, 7.282, 11.902], [7.673, 3.742, 11.27], [4.597, 5.874, 18.155], [0.256, 6.779, 8.739], [6.481, 2.712, 11.649], [7.367, 7.244, 11.047], [2.973, 2.084, 6.82], [9.471, 7.641, 9.355], [0.846, 8.879, 5.174], [9.692, 5.09, 10.649], [8.918, 4.305, 6.163], [2.692, 2.459, 14.304], [3.535, 0.3, 23.762], [10.155, 7.297, 22.298], [6.021, 2.048, 21.998], [8.549, 5.481, 19.677], [6.019, 5.547, 22.006], [4.733, 7.282, 20.211], [4.19, 1.134, 17.677], [7.426, 0.223, 19.873], [7.464, 7.278, 20.008], [3.507, 3.643, 18.126], [0.77, 9.046, 22.006], [1.945, 7.689, 16.757], [0.768, 5.548, 22.012], [0.748, 7.303, 18.432], [0.329, 2.474, 16.193], [2.242, 2.048, 23.39], [6.06, 0.129, 18.329], [8.784, 3.796, 23.767], [8.744, 2.053, 21.803], [8.771, 3.968, 17.119], [9.95, 0.277, 20.207], [3.497, 2.055, 21.806], [7.276, 8.946, 18.072], [10.155, 3.798, 22.295], [3.396, 1.956, 19.409], [1.483, 2.339, 18.721], [1.636, 3.764, 17.238], [8.23, 2.201, 19.762], [6.02, 9.047, 22.003], [6.236, 0.484, 16.132], [9.68, 3.804, 20.127], [3.496, 9.046, 21.81], [3.533, 3.797, 23.765], [8.742, 5.546, 21.81], [2.241, 5.546, 23.395], [3.501, 9.087, 19.785], [6.528, 2.128, 18.454], [8.653, 9.047, 19.685], [2.241, 9.046, 23.394], [0.497, 0.507, 18.439], [8.784, 0.3, 23.757], [8.782, 7.297, 23.768], [7.49, 9.046, 23.391], [10.017, 7.223, 20.153], [10.158, 0.298, 22.29], [6.342, 3.796, 23.816], [3.492, 5.546, 21.808], [7.492, 2.048, 23.387], [3.532, 7.296, 23.763], [4.908, 0.298, 22.292], [6.345, 0.299, 23.816], [1.092, 3.796, 23.822], [3.334, 5.557, 19.62], [7.49, 5.546, 23.393], [1.564, 5.337, 18.606], [5.732, 4.038, 18.213], [1.095, 0.298, 23.816], [1.092, 7.299, 23.826], [6.342, 7.298, 23.819], [9.27, 0.595, 15.585], [4.728, 0.337, 20.096], [1.538, 1.246, 14.029], [4.904, 3.797, 22.291], [8.744, 9.044, 21.808], [7.162, 4.01, 19.826], [2.282, 7.493, 19.684], [0.77, 2.049, 22.003], [4.905, 7.295, 22.292], [9.202, 1.581, 18.084], [6.06, 7.326, 18.586], [1.388, 10.476, 16.631], [4.534, 3.796, 20.161], [2.756, 3.312, 12.968], [2.747, 3.286, 15.632], [4.716, 8.931, 18.183], [7.822, 2.552, 15.112], [6.157, 5.366, 14.71], [7.513, 10.372, 13.534], [2.654, 9.076, 14.143], [3.232, 8.783, 15.961], [7.611, 0.722, 14.987], [4.822, 1.604, 16.1], [3.907, 1.29, 14.496], [2.89, 0.112, 13.387], [0.535, 5.183, 16.043], [9.219, 5.536, 16.193], [0.499, 0.862, 15.453], [9.069, 2.332, 16.456], [10.22, 9.07, 18.307], [7.029, 5.656, 17.936], [6.414, 3.634, 14.716], [9.477, 6.363, 17.883], [5.478, 3.24, 16.188]]}, "structure_after_r2SCAN": {"cell_angstrom": [10.5, 10.5, 29.0], "elements": "Si Si O O Si O O Si O Si Si Si O O O O Si Si O O O O Si O O O O O Si O Si O O O O O Si O Si O Si O O O O O O O O O Si O Si Si Si Si O Si O O O O O Si Si O O O O O O Si O Hf O Hf O O O O O O O O O Hf O Hf Hf O O O O O O Hf Hf O Hf Hf O O O O O O Hf Hf O Hf Hf Hf O O Hf O Hf O O Hf O Hf O O Hf Hf O Hf O O O O O O Hf O O O O Hf O Hf O O O O O O O O O Te Al Al O Al O Te Al Al O O Al O O", "tags": "011000010001101000101101010110100101011010111000000101110001111011010101222121111121211212211212111121122221112122212222222212112221112211221111111111111111111111111", "positions_angstrom": [[4.136, 7.156, 6.373], [7.358, 10.272, 11.851], [4.584, 7.277, 15.453], [8.192, 3.64, 8.691], [0.783, 10.255, 6.025], [3.46, 0.611, 9.057], [5.888, 6.121, 8.592], [2.881, 4.852, 12.464], [10.328, 5.417, 7.97], [1.398, 2.364, 6.519], [1.23, 7.497, 5.944], [5.952, 7.796, 11.562], [8.62, 9.496, 11.152], [1.045, 3.868, 6.095], [2.687, 2.702, 10.169], [9.166, 0.664, 8.89], [3.33, 0.616, 7.45], [4.938, 7.411, 8.988], [3.716, 5.622, 13.598], [4.761, 0.127, 6.91], [6.011, 2.863, 13.104], [5.653, 7.286, 13.044], [5.347, 4.935, 7.57], [3.161, 0.439, 11.686], [4.253, 4.158, 8.479], [6.013, 9.403, 11.592], [7.31, 9.97, 7.126], [1.216, 6.494, 10.006], [8.855, 7.929, 10.817], [4.71, 5.647, 6.254], [8.864, 3.791, 10.174], [0.608, 2.029, 7.9], [0.932, 1.259, 5.39], [1.062, 0.629, 10.118], [3.703, 7.352, 7.932], [3.622, 4.897, 11.03], [5.804, 9.42, 7.194], [5.279, 2.899, 10.537], [5.058, 6.328, 14.189], [8.168, 1.87, 6.745], [10.474, 1.49, 9.3], [9.794, 10.191, 6.621], [2.294, -0.068, 19.321], [7.126, 1.229, 11.223], [1.354, 5.419, 12.385], [0.265, 6.257, 5.501], [1.03, 7.616, 7.574], [5.348, 8.243, 6.126], [2.071, 10.156, 7.043], [5.714, 8.797, 8.698], [7.937, 3.423, 7.118], [9.991, 2.644, 10.306], [8.584, 0.428, 7.368], [2.609, 1.078, 10.328], [3.975, 3.679, 10.008], [0.336, 6.037, 11.304], [6.418, 3.913, 6.941], [10.377, 4.962, 6.408], [2.784, 7.264, 5.516], [4.724, 7.375, 10.583], [9.972, 7.304, 11.861], [7.673, 3.727, 11.257], [4.652, 5.75, 18.022], [0.256, 6.779, 8.739], [6.487, 2.672, 11.581], [7.392, 7.23, 11.026], [2.973, 2.084, 6.82], [9.47, 7.63, 9.324], [0.846, 8.879, 5.174], [9.685, 5.093, 10.668], [8.918, 4.305, 6.163], [2.745, 2.373, 14.199], [3.605, 0.166, 23.604], [10.225, 7.163, 22.14], [6.091, 1.914, 21.84], [8.628, 5.34, 19.518], [6.089, 5.413, 21.848], [4.812, 7.161, 20.051], [4.253, 1.029, 17.55], [7.502, 0.092, 19.721], [7.534, 7.131, 19.829], [3.544, 3.535, 18.013], [0.84, 8.912, 21.848], [2.028, 7.592, 16.606], [0.838, 5.414, 21.854], [0.822, 7.173, 18.264], [0.392, 2.389, 16.029], [2.312, 1.914, 23.232], [6.137, 0.012, 18.189], [8.854, 3.662, 23.609], [8.815, 1.919, 21.645], [8.942, 3.856, 17.106], [10.026, 0.135, 20.052], [3.568, 1.921, 21.648], [7.354, 8.824, 17.913], [10.225, 3.664, 22.137], [3.447, 1.833, 19.274], [1.545, 2.203, 18.568], [1.675, 3.656, 17.117], [8.302, 2.075, 19.612], [6.09, 8.913, 21.845], [6.296, 0.41, 16.002], [9.758, 3.672, 19.973], [3.566, 8.912, 21.652], [3.603, 3.663, 23.607], [8.812, 5.413, 21.652], [2.311, 5.412, 23.237], [3.583, 8.957, 19.632], [6.607, 2.007, 18.31], [8.723, 8.904, 19.52], [2.311, 8.912, 23.236], [0.575, 0.362, 18.305], [8.854, 0.166, 23.599], [8.852, 7.164, 23.61], [7.56, 8.912, 23.233], [10.099, 7.097, 19.998], [10.228, 0.164, 22.132], [6.413, 3.662, 23.658], [3.562, 5.413, 21.65], [7.562, 1.914, 23.229], [3.602, 7.163, 23.605], [4.978, 0.164, 22.134], [6.415, 0.166, 23.658], [1.162, 3.662, 23.664], [3.395, 5.428, 19.474], [7.56, 5.412, 23.235], [1.608, 5.213, 18.488], [5.784, 3.91, 18.083], [1.165, 0.165, 23.658], [1.162, 7.166, 23.668], [6.412, 7.164, 23.661], [9.32, 0.528, 15.458], [4.803, 0.201, 19.944], [1.608, 1.153, 13.911], [4.974, 3.663, 22.133], [8.814, 8.91, 21.65], [7.237, 3.895, 19.67], [2.355, 7.378, 19.5], [0.84, 1.915, 21.845], [4.975, 7.161, 22.134], [9.284, 1.45, 17.949], [6.13, 7.194, 18.41], [1.44, 10.373, 16.47], [4.617, 3.666, 20.011], [2.781, 3.284, 12.902], [2.825, 3.176, 15.54], [4.789, 8.81, 18.022], [7.89, 2.524, 15.045], [6.215, 5.292, 14.616], [7.561, 10.375, 13.42], [2.768, 8.96, 14.03], [3.306, 8.71, 15.857], [7.667, 0.692, 14.88], [4.872, 1.51, 15.982], [3.971, 1.206, 14.383], [2.968, 0.015, 13.308], [0.567, 5.113, 15.936], [9.246, 5.4, 16.099], [0.547, 0.773, 15.31], [9.151, 2.241, 16.355], [10.288, 8.937, 18.15], [7.084, 5.516, 17.734], [6.461, 3.565, 14.628], [9.505, 6.298, 17.731], [5.529, 3.142, 16.08]]}, "run_times": ["melt and quench of 2 cells with the learned potential PET-MAD, 64 runs (165 atoms): 1,908 to 4,987 s each on 4 vCPUs (AMD EPYC, Intel Xeon).", "r²SCAN relaxation, 128 runs (165 atoms): 108 to 736 s each on 16 vCPUs (AMD EPYC, Intel Xeon).", "HSE06 single point, 4 runs (165 atoms): 373 to 729 s each on 16 vCPUs (AMD EPYC, Intel Xeon)."]}